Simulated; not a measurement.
{"formula": "NaNp2F8", "space_group": "P-1", "property": "electric field gradients and quadrupole couplings", "method": {"name": "r²SCAN+U (U = 1 eV on Np)", "program": "dft", "known_error": "In our tests on 74 crystals, none a known magnet or with a U, 83 quadrupole couplings lay typically 10% from the measured ones, but small ones can be far off, and in four salts with nearly degenerate d orbitals Fe's Mössbauer splittings were mostly 1.6 to 3 times too large."}, "notes": ["The gradients are for atoms at rest. Vzz is the tensor's principal value of largest size. A coupling is the size of eQVzz/h, for the isotope's tabulated quadrupole moment Q (Stone, IAEA, INDC(NDS)-0833, 2021). A site's number counts its element's sites in the structure's order.", "Spin–orbit coupling is left out, which can move the gradients at and beside Np. In our tests it moved some heavy elements' by next to nothing, and Bi's in Bi₂Se₃ by over half.", "The gradients are those of the magnetic state, whose order, uneven filling of the orbitals or slight distortion can give a site a gradient or an asymmetry that the structure's symmetry forbids. Where it makes a site's atoms differ, the largest is given. An NQR line leaves out the hyperfine field of that order, which would split it.", "The remaining notes are on the crystal's structure and ground state.", "The ground state's moments on neptunium are the spins alone, without the orbital moments that spin–orbit coupling brings. The real moments on neptunium, and their order, may be quite different, or they may vanish.", "r²SCAN+U can choose the wrong magnetic order, or give one to a crystal that really has none."], "caution": "Some of these results are doubtful; see the notes after them.", "values": {"sites": {"Na": {"Vzz_1e21_V_per_m2": -1.16, "asymmetry": 0.25, "Vzz_axis": "at 44° to its shortest bond (to F)", "isotope": "23Na", "quadrupole_coupling_size_MHz": 2.91, "highest_NQR_line_MHz": 1.47}, "Np": {"Vzz_1e21_V_per_m2": null}, "F1": {"Vzz_1e21_V_per_m2": 4.17, "asymmetry": 0.26}, "F2": {"Vzz_1e21_V_per_m2": -2.64, "asymmetry": 0.08}, "F3": {"Vzz_1e21_V_per_m2": -3.47, "asymmetry": 0.92}, "F4": {"Vzz_1e21_V_per_m2": 3.19, "asymmetry": 0.78}}}, "structure": {"cell": {"a": 4.124, "b": 6.486, "c": 6.637, "alpha": 67.78, "beta": 72.36, "gamma": 77.01}, "sites": [["Na", "1a", 0, 0, 0], ["Np", "2i", 0.4076, 0.3223, 0.3217], ["F", "2i", 0.0037, 0.2007, 0.2258], ["F", "2i", 0.1938, 0.5084, 0.6028], ["F", "2i", 0.3872, 0.6753, 0.0624], ["F", "2i", 0.4469, 0.0657, 0.6665]], "relaxed_in": "r²SCAN+U (U = 1 eV on Np)", "starting_structure": "a calculated one from the Alexandria database"}, "ground_state": {"method": "r²SCAN+U", "program": "dft", "energy_above_hull_meV_per_atom": 40, "magnetic_order": "ferromagnetic", "kind_of_order_is_decided_in_this_method": false}, "notes_on_the_results": {"notes": ["In 10²¹ V/m², Vzz comes out as +21.5 (asymmetry 0.45) at Np. That isn't given as a value, since the f shell may be partly filled, and this calculation can't be relied on for which of its orbitals are filled.", "At F1, F2, F3 and F4, a coarser mesh of k-points may change the gradient by up to a quarter, or by 0.04 × 10²¹ V/m² where it is small.", "Where the asymmetry is near 1, Vzz's sign and axis say little.", "The remaining notes are on the crystal's structure and ground state.", "The crystal's relaxation began in space group C2/m with 11 atoms in the primitive cell, and didn't keep that symmetry.", "The magnetic order is undecided, since the lowest states are too close to rank with confidence.", "The electrons with a U may settle in several states, and this is the lowest that a search found in this cell. An order of f orbitals can distort a crystal far more here than it really does.", "The ground state's Fermi level lies about 0.1 eV above a gap of about 0.8 eV, with 1 electron between them for every 11 atoms, and about 0.1 eV below a gap of about 1.6 eV, with 1 hole between them for every 11 atoms.", "The crystal comes out as a metal with its U, which suits insulators: a U favours moments, and an order of charges or orbitals that would open a gap can be missed."]}, "run_times": {"this_property": ["r²SCAN+U single point with electric field gradients, 2 runs (11 atoms, spin-polarised): 95 s (640 k-points) and 5.9 min (1,300 k-points) on 16 vCPUs."]}}